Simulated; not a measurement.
{"formula": "La4Y5Sc2", "space_group": "C2/m", "property": "electric field gradients and quadrupole couplings", "method": {"name": "r²SCAN", "program": "dft", "known_error": "These runs use the DFT code's usual PAW data, as the ground state did."}, "notes": ["The gradients are for atoms at rest. Vzz is the tensor's principal value of largest size. A coupling is the size of eQVzz/h, for the isotope's tabulated quadrupole moment Q (Stone, IAEA, INDC(NDS)-0833, 2021). A site's number counts its element's sites in the structure's order.", "The gradients are those of the magnetic state, whose order, uneven filling of the orbitals or slight distortion can give a site a gradient or an asymmetry that the structure's symmetry forbids. Where it makes a site's atoms differ, the largest is given. An NQR line leaves out the hyperfine field of that order, which would split it."], "caution": "The crystal's structure or ground state is in some doubt; see the notes after the results.", "values": {"sites": {"La1": {"Vzz_1e21_V_per_m2": -4.13, "asymmetry": 0.1, "isotope": "139La", "quadrupole_coupling_size_MHz": 20.6, "highest_NQR_line_MHz": 4.41}, "La2": {"Vzz_1e21_V_per_m2": 7.19, "asymmetry": 0.45, "isotope": "139La", "quadrupole_coupling_size_MHz": 35.8, "highest_NQR_line_MHz": 7.51}, "Y1": {"Vzz_1e21_V_per_m2": 2.08, "asymmetry": 0.53}, "Y2": {"Vzz_1e21_V_per_m2": -1.73, "asymmetry": 0.57}, "Y3": {"Vzz_1e21_V_per_m2": 2.68, "asymmetry": 0.3}, "Sc": {"Vzz_1e21_V_per_m2": 0.99, "asymmetry": 0.06, "Vzz_axis": "at 79° to its shortest bond (to Sc)", "isotope": "45Sc", "quadrupole_coupling_size_MHz": 5.25, "highest_NQR_line_MHz": 1.13}}}, "structure": {"cell": {"a": 18.935, "b": 5.607, "c": 6.972, "beta": 94.19}, "sites": [["La", "4i", 0.1806, 0, 0.8781], ["La", "4i", 0.4403, 0, 0.3043], ["Y", "2a", 0, 0, 0], ["Y", "4i", 0.2494, 0, 0.3687], ["Y", "4i", 0.3695, 0, 0.8004], ["Sc", "4i", 0.0767, 0, 0.4359]], "relaxed_in": "r²SCAN", "starting_structure": "a calculated one from the Alexandria database"}, "ground_state": {"method": "r²SCAN", "program": "dft", "energy_above_hull_meV_per_atom": null, "magnetic_order": "antiferromagnetic"}, "notes_on_the_results": {"notes": ["At La1, La2, Y1, Y2 and Y3, a coarser mesh of k-points may change the gradient by up to a quarter, or by 0.04 × 10²¹ V/m² where it is small.", "The remaining notes are on the crystal's structure and ground state.", "DFT often gives a metal weak moments that the real one lacks, so this one's may not be real.", "We don't give the energy above the hull, which is in doubt."]}, "run_times": {"this_property": ["r²SCAN single point with electric field gradients (11 atoms, 576 k-points, spin-polarised): 8.2 min on 16 vCPUs (Intel Xeon).", "r²SCAN single point with electric field gradients on a coarser k-mesh as a check (11 atoms, 240 k-points, spin-polarised): 2.8 min on 16 vCPUs (Intel Xeon).", "Together these used 2.9 vCPU-hours."]}}